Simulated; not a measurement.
{"material": "amorphous SiO₂/largely crystalline HfO₂ with an oxide layer of 50% Ga and 50% In", "family": "dipole layers between amorphous silica and largely crystalline hafnia", "design": {"dopant": "Ga", "codopant": "In", "share": 50}, "added_cations_1e14_per_cm2": {"Ga": 3.63, "In": 3.63}, "method": "Learned potentials made this structure. NEP89 quenched the two films, and PET-MAD relaxed them, and then, with every mass set to 25 u, melted the middle of the stack at 5000 K, held it at 3200 K for 4.5 ps, cooled it to 1400 K in 9 ps and then to 100 K, and relaxed it. r²SCAN at 500 eV (PAW, Γ point, dipole correction) then relaxed it for up to 12 steps, towards 0.12 eV/Å. Atoms tagged 0 stayed where the potentials put them, and those tagged 2 moved as one body. The undoped stacks' and crystalline oxides' values were calculated beforehand in the DFT code, with the same PAW files. A threshold shift is the vacuum step of a blank, which is the same stack with a layer of HfO₂, less this stack's.", "check_against_measurements": "This method missed its check: for six elements, differences between mean shifts were 0.32 V off, where 0.25 was allowed and predicting no change gives 0.44. That supports a large change's direction, and not its size. The other quantities are unchecked. No measured shift was compared for Ga. No measured shift was compared for In.", "limits": "There is no silicon channel, gate metal or fixed charge, and the layer was put at the interface by hand. The potentials have no explicit long-range electrostatics. PET-MAD's energies favour large dipoles more than r²SCAN's do, so it probably exaggerates differences between layers. The slab's free faces can set its gap. The melt's height is fixed by an assumed volume for each oxide, which the added thickness mostly repeats.", "note": "This is one small glass. Its step scatters from glass to glass by 0.6 to 1.2 V, depending on the layer, so only the mean of many is a prediction. A state's shares are as the DFT code divides it among the atoms, and another division would give other shares.", "zero_of_the_shifts": "The blank only adds HfO₂ to HfO₂, which should shift nothing, yet its vacuum step lies 0.26 ± 0.05 V from that of the stack with no layer, for an unknown cause. So the zero of these shifts is unsure by about that much, and those from the blank were mostly more negative than the measured ones. This layer's mean shift is negative from the blank and positive from the stack with no layer, so the calculation doesn't show which way it moves a threshold.", "threshold_shift_of_all_cells_V": {"mean": -0.091, "standard_error": 0.069, "cells": 128, "mean_from_the_stack_with_no_layer": 0.173}, "r2SCAN": {"vacuum_step_hafnia_less_silica_eV": -1.733, "slab_gap_eV": 3.474, "highest_filled_state_shares": {"O": 0.95, "Si": 0.0, "Hf": 0.01, "In": 0.04, "Ga": 0.0}, "lowest_empty_state_shares": {"O": 0.56, "Si": 0.01, "Hf": 0.09, "In": 0.23, "Ga": 0.11}, "threshold_shift_V": 0.382, "largest_force_left_eV_per_angstrom": 0.043, "dopants": {"Ga": {"effective_coordination_number": 4.31, "oxygen_bond_angstrom": 1.887, "share_of_its_oxygens_on_Si": 0.13, "share_of_its_oxygens_on_Hf": 0.73}, "In": {"effective_coordination_number": 5.27, "oxygen_bond_angstrom": 2.162, "share_of_its_oxygens_on_Si": 0.0, "share_of_its_oxygens_on_Hf": 0.84}}, "Si_O_Si_bridges": 48, "oxygens_on_one_Si": 1, "O_O_bonds": 0}, "structure_from_the_learned_potentials": {"cell_angstrom": [10.5, 10.5, 29.0], "elements": "O O O O Si O O Si O Si O Si O O O O O Si Si O O Si Si Si O Si O O O Si O O O Si Si O O O Si O Si O O Si O Si O O Si O O O O O Si O O O O O O Si O Si Si O O O Si O O Si O O Hf O O O O O Hf O Hf Hf O O O Hf Hf O Hf Hf O O Hf Hf O O O O O O O O O Hf O O Hf Hf O O O O O O O Hf O O O Hf Hf Hf O Hf Hf O O O Hf O O O Hf O O O Hf O Hf O Hf O O In Ga Ga O O O O O In Ga Ga O O In O O O O In", "tags": "11101010110011101010101001111111010100000111000000000001100111001111000111221212221211212222211111112212122121221211212111211122221221122111212211111111111111111111", "positions_angstrom": [[2.417, 5.876, 11.627], [7.726, 8.378, 9.756], [9.846, 2.513, 12.141], [5.884, 2.443, 5.683], [0.718, 1.794, 11.655], [0.564, 1.267, 5.598], [7.244, 1.807, 12.257], [8.22, 1.629, 8.483], [8.671, 6.024, 9.645], [3.652, 5.38, 10.675], [4.979, 0.571, 7.448], [3.121, 4.092, 7.866], [7.874, 7.044, 11.961], [0.5, 9.419, 9.922], [0.883, 8.038, 12.136], [8.508, 2.124, 5.444], [9.094, 9.37, 11.79], [9.2, 8.319, 6.06], [1.437, 8.324, 9.172], [8.0, 7.351, 5.454], [5.806, 0.755, 10.185], [5.835, 0.018, 8.702], [7.73, 8.592, 11.361], [1.862, 1.843, 8.96], [3.276, 1.653, 5.814], [4.331, 7.832, 9.235], [8.437, 2.118, 9.982], [3.136, 4.968, 9.209], [10.213, 5.713, 11.76], [1.0, 6.597, 11.345], [8.004, 4.297, 11.538], [0.923, 6.891, 9.751], [7.012, 6.582, 7.731], [8.657, 5.762, 11.259], [3.934, 6.487, 6.353], [2.955, 8.555, 9.698], [9.583, 1.3, 7.68], [5.411, 6.386, 5.658], [4.66, 1.943, 6.633], [0.157, 7.94, 5.411], [6.974, 6.236, 6.13], [0.777, 0.254, 12.185], [3.208, 1.933, 9.874], [8.381, 2.718, 11.46], [1.915, 0.639, 7.869], [9.534, 1.0, 6.076], [1.792, 3.168, 7.998], [2.84, 7.321, 5.494], [8.152, 7.243, 8.692], [7.395, 0.229, 8.295], [2.162, 9.77, 5.608], [4.149, 7.168, 7.794], [7.429, 4.682, 5.812], [3.195, 5.057, 6.578], [1.643, 8.293, 5.991], [6.515, 9.529, 11.862], [4.652, 6.662, 10.367], [9.048, 9.944, 5.809], [7.467, 2.858, 7.725], [8.998, 1.698, 14.869], [4.205, 4.001, 11.351], [5.951, 0.637, 11.909], [4.41, 3.12, 7.722], [1.981, 0.748, 6.223], [3.547, 2.484, 11.378], [0.657, 1.785, 10.024], [5.405, 8.988, 8.976], [2.074, 2.556, 12.117], [7.337, 3.072, 6.117], [9.196, 7.953, 7.663], [1.437, 8.235, 7.588], [0.187, 9.401, 11.532], [5.952, 0.454, 13.811], [3.932, 0.577, 19.974], [2.191, 0.498, 23.161], [0.439, 6.896, 23.585], [7.426, 3.77, 19.913], [2.195, 9.745, 21.577], [6.811, 3.345, 15.172], [5.692, 9.752, 21.573], [9.19, 0.499, 23.159], [5.692, 7.225, 21.774], [9.177, 10.22, 19.475], [5.691, 0.502, 23.158], [0.479, 5.815, 19.626], [7.855, 8.352, 16.009], [5.691, 1.975, 21.768], [4.97, 0.277, 15.713], [7.443, 8.339, 22.057], [7.442, 4.456, 23.53], [5.691, 5.751, 23.162], [0.443, 3.084, 22.059], [3.943, 4.456, 23.534], [4.258, 2.03, 15.575], [7.44, 7.745, 17.889], [9.051, 10.389, 16.018], [8.97, 5.454, 14.469], [8.929, 6.365, 18.287], [3.893, 4.971, 15.774], [7.317, 0.708, 19.549], [0.442, 4.454, 23.53], [9.192, 7.22, 21.764], [0.602, 7.391, 16.251], [7.445, 6.899, 23.584], [7.416, 8.63, 19.768], [7.442, 3.088, 22.056], [2.192, 7.217, 21.771], [0.486, 8.574, 19.923], [3.94, 8.337, 22.061], [9.276, 4.567, 19.342], [7.442, 9.706, 23.532], [0.44, 9.704, 23.528], [0.416, 3.34, 19.711], [2.192, 1.967, 21.769], [0.451, 0.622, 19.634], [3.927, 8.521, 19.881], [3.94, 6.897, 23.589], [5.601, 4.617, 19.437], [9.193, 1.97, 21.77], [2.445, 0.896, 17.977], [4.016, 3.309, 19.96], [2.2, 4.698, 19.495], [3.941, 3.088, 22.059], [4.017, 7.307, 18.315], [2.179, 8.658, 17.866], [2.167, 10.054, 19.483], [2.191, 5.748, 23.162], [5.691, 4.503, 21.575], [3.941, 1.647, 23.585], [3.943, 9.706, 23.534], [1.532, 9.241, 15.894], [7.441, 1.649, 23.583], [9.189, 9.748, 21.574], [3.403, 9.565, 15.391], [5.614, 10.059, 19.443], [9.193, 4.497, 21.573], [0.442, 1.646, 23.588], [2.617, 3.431, 17.966], [0.378, 7.338, 18.294], [9.154, 1.06, 17.79], [9.191, 5.75, 23.156], [3.922, 5.85, 19.715], [0.443, 8.334, 22.056], [2.194, 4.496, 21.578], [5.503, 8.742, 17.785], [7.233, 2.051, 17.85], [3.851, 1.974, 18.546], [2.29, 4.565, 16.485], [8.712, 3.643, 17.637], [7.056, 0.59, 16.13], [5.227, 0.886, 17.823], [4.517, 1.463, 12.143], [9.368, 8.967, 17.889], [9.389, 7.306, 14.947], [5.115, 3.627, 15.879], [7.201, 1.718, 14.36], [0.661, 3.714, 16.321], [0.563, 0.364, 16.327], [0.666, 2.013, 17.792], [5.957, 6.288, 18.272], [10.176, 9.207, 14.713], [5.585, 3.466, 17.772], [2.257, 6.065, 17.822], [9.143, 3.779, 15.554]]}, "structure_after_r2SCAN": {"cell_angstrom": [10.5, 10.5, 29.0], "elements": "O O O O Si O O Si O Si O Si O O O O O Si Si O O Si Si Si O Si O O O Si O O O Si Si O O O Si O Si O O Si O Si O O Si O O O O O Si O O O O O O Si O Si Si O O O Si O O Si O O Hf O O O O O Hf O Hf Hf O O O Hf Hf O Hf Hf O O Hf Hf O O O O O O O O O Hf O O Hf Hf O O O O O O O Hf O O O Hf Hf Hf O Hf Hf O O O Hf O O O Hf O O O Hf O Hf O Hf O O In Ga Ga O O O O O In Ga Ga O O In O O O O In", "tags": "11101010110011101010101001111111010100000111000000000001100111001111000111221212221211212222211111112212122121221211212111211122221221122111212211111111111111111111", "positions_angstrom": [[2.441, 5.891, 11.621], [7.721, 8.369, 9.741], [9.843, 2.518, 12.136], [5.884, 2.443, 5.683], [0.721, 1.8, 11.652], [0.564, 1.267, 5.598], [7.24, 1.779, 12.2], [8.22, 1.629, 8.483], [8.682, 6.026, 9.64], [3.668, 5.382, 10.665], [4.979, 0.571, 7.448], [3.121, 4.092, 7.866], [7.947, 7.054, 11.969], [0.516, 9.423, 9.906], [0.885, 8.033, 12.099], [8.508, 2.124, 5.444], [9.095, 9.405, 11.731], [9.2, 8.319, 6.06], [1.455, 8.326, 9.165], [8.0, 7.351, 5.454], [5.785, 0.762, 10.163], [5.835, 0.018, 8.702], [7.748, 8.59, 11.334], [1.862, 1.843, 8.96], [3.276, 1.653, 5.814], [4.345, 7.829, 9.232], [8.46, 2.113, 9.971], [3.13, 4.967, 9.21], [10.25, 5.688, 11.721], [1.023, 6.591, 11.309], [8.008, 4.289, 11.506], [0.94, 6.887, 9.723], [7.012, 6.582, 7.731], [8.686, 5.745, 11.247], [3.934, 6.487, 6.353], [2.969, 8.548, 9.706], [9.583, 1.3, 7.68], [5.411, 6.386, 5.658], [4.66, 1.943, 6.633], [0.157, 7.94, 5.411], [6.974, 6.236, 6.13], [0.795, 0.256, 12.172], [3.201, 1.939, 9.874], [8.38, 2.71, 11.441], [1.915, 0.639, 7.869], [9.534, 1.0, 6.076], [1.792, 3.168, 7.998], [2.84, 7.321, 5.494], [8.152, 7.243, 8.692], [7.395, 0.229, 8.295], [2.162, 9.77, 5.608], [4.149, 7.168, 7.794], [7.429, 4.682, 5.812], [3.195, 5.057, 6.578], [1.643, 8.293, 5.991], [6.501, 9.492, 11.769], [4.678, 6.652, 10.353], [9.048, 9.944, 5.809], [7.467, 2.858, 7.725], [9.021, 1.538, 14.669], [4.211, 4.001, 11.34], [5.927, 0.602, 11.862], [4.41, 3.12, 7.722], [1.981, 0.748, 6.223], [3.541, 2.493, 11.374], [0.659, 1.791, 10.024], [5.412, 8.987, 8.966], [2.071, 2.57, 12.123], [7.337, 3.072, 6.117], [9.196, 7.953, 7.663], [1.437, 8.235, 7.588], [0.194, 9.409, 11.511], [5.936, 0.337, 13.664], [3.922, 0.434, 19.689], [2.183, 0.362, 22.837], [0.431, 6.761, 23.261], [7.42, 3.627, 19.587], [2.186, 9.609, 21.253], [6.84, 3.206, 14.979], [5.684, 9.616, 21.25], [9.182, 0.363, 22.835], [5.684, 7.089, 21.45], [9.185, 10.09, 19.177], [5.683, 0.366, 22.834], [0.48, 5.686, 19.283], [7.838, 8.2, 15.695], [5.683, 1.839, 21.444], [4.954, 0.118, 15.522], [7.434, 8.203, 21.733], [7.434, 4.32, 23.206], [5.683, 5.615, 22.838], [0.435, 2.948, 21.735], [3.934, 4.32, 23.21], [4.255, 1.882, 15.36], [7.412, 7.61, 17.57], [9.062, 10.21, 15.767], [8.932, 5.298, 14.199], [8.891, 6.24, 18.009], [3.9, 4.821, 15.436], [7.325, 0.575, 19.253], [0.433, 4.318, 23.206], [9.184, 7.084, 21.44], [0.565, 7.223, 15.925], [7.436, 6.763, 23.26], [7.391, 8.492, 19.454], [7.434, 2.953, 21.732], [2.183, 7.081, 21.447], [0.471, 8.436, 19.599], [3.932, 8.201, 21.737], [9.277, 4.441, 19.032], [7.434, 9.57, 23.208], [0.432, 9.568, 23.204], [0.419, 3.21, 19.398], [2.183, 1.831, 21.446], [0.462, 0.482, 19.341], [3.919, 8.382, 19.555], [3.931, 6.761, 23.265], [5.595, 4.503, 19.122], [9.184, 1.834, 21.446], [2.462, 0.756, 17.677], [4.014, 3.182, 19.645], [2.193, 4.567, 19.165], [3.933, 2.952, 21.735], [3.998, 7.176, 17.984], [2.151, 8.508, 17.544], [2.165, 9.909, 19.164], [2.183, 5.612, 22.839], [5.683, 4.367, 21.252], [3.933, 1.511, 23.261], [3.935, 9.57, 23.21], [1.531, 9.061, 15.554], [7.432, 1.513, 23.259], [9.181, 9.612, 21.25], [3.412, 9.406, 15.113], [5.61, 9.932, 19.141], [9.184, 4.361, 21.249], [0.433, 1.51, 23.264], [2.62, 3.296, 17.652], [0.35, 7.203, 17.964], [9.185, 0.938, 17.52], [9.183, 5.614, 22.833], [3.905, 5.721, 19.385], [0.434, 8.198, 21.732], [2.186, 4.36, 21.254], [5.474, 8.642, 17.443], [7.264, 1.95, 17.569], [3.842, 1.847, 18.258], [2.304, 4.41, 16.151], [8.766, 3.521, 17.332], [7.069, 0.422, 15.921], [5.24, 0.783, 17.576], [4.508, 1.46, 12.112], [9.334, 8.838, 17.581], [9.347, 7.167, 14.598], [5.117, 3.485, 15.604], [7.215, 1.571, 14.221], [0.703, 3.528, 15.963], [0.58, 0.158, 16.07], [0.678, 1.869, 17.463], [5.938, 6.174, 17.965], [10.154, 9.069, 14.42], [5.595, 3.36, 17.482], [2.257, 5.916, 17.48], [9.192, 3.627, 15.248]]}, "run_times": ["melt and quench of 2 cells with the learned potential PET-MAD, 64 runs (164 atoms): 2,065 to 4,685 s each on 4 vCPUs (AMD EPYC, Intel Xeon).", "r²SCAN relaxation, 128 runs (164 atoms): 97 to 764 s each on 16 vCPUs (AMD EPYC, Intel Xeon).", "HSE06 single point, 4 runs (164 atoms): 404 to 773 s each on 16 vCPUs (AMD EPYC, Intel Xeon)."]}